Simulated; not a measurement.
{"formula": "Mn2Rh3Zn", "space_group": "Cmmm", "property": "magnetic moments under pressure", "method": {"name": "r²SCAN, from cells of slightly less and more volume with the shape and atoms relaxed, at 0 K", "program": "dft", "known_error": "In our tests of r²SCAN on three strongly magnetic metals, the net moment's fall with pressure was within 12% of the measured one in two of them, but three times too small in YFe₂, and in 29 crystals whose d ln m/d ln V was 1 or more, another meta-GGA found no magnetic order in half, and typically differed by a factor of two in the rest."}, "notes": ["r²SCAN can give V, Cr or Mn moments that are too large, or that the real metal lacks, and may then make it far too soft. In one test, on ten metals in which a third or more of the atoms were of those elements and had at least 1 μB, three bulk moduli were 24 to 43% below the measured ones, and the rest within 18%.", "The remaining notes are on the crystal's structure and ground state.", "r²SCAN can give a metal moments that are too large, or that the real one lacks, and can choose the wrong order.", "r²SCAN's large moments on Mn made several metals' volumes over 5% too large in our tests."], "caution": "The crystal's structure or ground state is in some doubt; see the notes after the results.", "values": {"log_moment_slope_with_log_volume": 0.55, "hydrostatic_bulk_modulus_GPa": 182}, "structure": {"cell": {"a": 4.281, "b": 12.834, "c": 5.98}, "sites": [["Mn", "2a", 0, 0, 0], ["Mn", "2d", 0, 0, 0.5], ["Mn", "4i", 0, 0.3337, 0], ["Rh", "4l", 0, 0.5, 0.2505], ["Rh", "8n", 0, 0.1674, 0.252], ["Zn", "4j", 0, 0.3346, 0.5]], "relaxed_in": "r²SCAN", "starting_structure": "a calculated one from the Alexandria database"}, "ground_state": {"method": "r²SCAN", "program": "dft", "energy_above_hull_meV_per_atom": 5, "magnetic_order": "antiferromagnetic"}, "notes_on_the_results": {"notes": ["With 2% less and more volume (steps of 0.02 in ln V), and the shape and atoms relaxed, in the same magnetic order, the pressure changes by +3.82 and −3.45 GPa, which is a bulk modulus of 182 GPa. Each 1% of volume changes a by 0.33%, b by 0.34% and c by 0.33%.", "The integral of the spin density's size, which is 1.49 μB per atom, changes by −1.11% when squeezed and by +1.10% when stretched, so d ln m/d ln V is 0.55.", "The remaining notes are on the crystal's structure and ground state.", "In its magnetic order, a distortion shifts atoms by up to 0.01 Å, which is averaged out in the structure that is given."]}, "run_times": {"this_property": ["r²SCAN relaxation in a fixed cell, 8 runs (24 atoms, 288 k-points, spin-polarised): from 1.8 min (2 steps) to 3.5 min (3 steps) on 16 vCPUs (Intel Xeon), summing to 20 min."]}}